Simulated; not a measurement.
{"formula": "Pd4CuAl5", "space_group": "P4/mmm", "property": "optical response and colour of a metal", "method": {"name": "r²SCAN", "program": "dft", "known_error": "In our tests on 21 metals, its reflectance near 633 nm missed the measured one by 4 percentage points in the median, but by 19 to 28 in copper, TiN and AuAl₂, and in an earlier test by 38 in VN."}, "notes": ["The spectrum is that of independent particles, without local fields or spin–orbit coupling. The free electrons' damping isn't calculated, but taken as 0.1 eV. The transitions between bands are smeared by 0.1 eV, and their lifetimes, which would smooth peaks and dips, are left out.", "A reflectance is a flat surface's at normal incidence, and the colour is that of its mirror reflection in daylight. They and ε are means over polarisations. The film is free-standing and has that mean ε, and the sunlight is AM1.5G. The sphere is far smaller than the wavelength, and a value for a range is a mean over photon energy. The dip is the lowest clear local minimum from 390 to 750 nm, and its place is only rough.", "The lowest plasmon is taken as the first energy at which ε₁ rises through zero with an ε₂ under 2, or under 5 if that zero is sharp. The strongest peak of energy loss can lie far higher. Over 8 eV ε₁ often grazes zero, so the plasmon can be many eV wide, and another zero could have counted. Its energy hasn't been tested against measurement."], "values": {"unscreened_plasma_energy_of_free_electrons_eV": 6.83, "least_unscreened_plasma_energy_over_polarisations_eV": 5.7, "polarisation_of_plasmon_and_onset": "across c", "lowest_plasmon_eV": 17.84, "interband_onset_eV": null, "reflectance_percent": {"450 nm": 43, "550 nm": 37, "633 nm": 67, "650 nm": 70}, "permittivity_at_633_nm": {"ε1": -6.9, "ε2": 5.7}, "dip_in_reflectance": {"wavelength_nm": 550, "reflectance_percent": 37}, "interband_ε2": {"0.5 eV": 88, "0.75 eV": 31, "1 eV": 14, "1.25 eV": 9.0, "1.5 eV": 5.8, "2 eV": 5.0, "3 eV": 11, "5 eV": 5.2}, "plasmonic_quality_−ε1/ε2_at_633_nm": 1.2, "colour_CIELAB": {"L*": 72, "a*": 17, "b*": 1, "C*": 17}, "sunlight_absorbed_by_an_opaque_piece_percent": 30, "daylight_through_a_10_nm_film_percent": 50, "width_of_hyperbolic_range_eV": 0.0, "absorption_of_a_small_sphere_in_water_um2_per_um3": {"400 to 700 nm": 26, "700 to 1350 nm": 3.4}, "mean_interband_ε2_from_800_to_2500_nm": 24}, "structure": {"cell": {"a": 3.044, "c": 15.068}, "sites": [["Pd", "2g", 0, 0, 0.194], ["Pd", "2g", 0, 0, 0.3972], ["Cu", "1a", 0, 0, 0], ["Al", "1d", 0.5, 0.5, 0.5], ["Al", "2h", 0.5, 0.5, 0.0955], ["Al", "2h", 0.5, 0.5, 0.2973]], "relaxed_in": "r²SCAN", "starting_structure": "a calculated one from the Alexandria database"}, "ground_state": {"method": "r²SCAN", "program": "dft", "energy_above_hull_meV_per_atom": 28, "magnetic_order": "none"}, "notes_on_the_results": {"notes": ["The free electrons' plasma energy is 6.83 eV (7.3 across c and 5.7 along c). The plasmon is given for light polarised across c, where the crystal conducts best. That polarisation's ε₁ first rises through zero at 2.69 eV, but with an ε₂ of 9.7 that is too damped to count as a plasmon. The lowest zero that is sharp, or has little loss, is the plasmon at 17.84 eV. By axis, the lowest plasmons are: none under 8 eV (a zero at 2.69 eV is too damped) across c and 2.17 eV along c.", "Up to 8 eV, the mean ε₂ of the transitions between bands has a local peak of 11 at 2.9 eV. For light polarised across c, the ε₂ of the transitions between bands is already over 1 at 0.3 eV, the lowest energy that is looked at, so no onset is given. A clear window, in which it stays under 1 just above the plasmon, is looked for only where the plasmon lies under 5 eV.", "At 633 nm, depending on the polarisation, it reflects 65% across c and 70% along c, a contrast of 4 points by the unrounded values.", "Between 0.5 and 5 eV, a small sphere of it in water absorbs with its most prominent peak at 2.07 eV, where its cross-section for each volume is 41 μm² per μm³ and ε is −2.9 + 3.8i for the polarisation that absorbs most. By 5 eV that cross-section has risen further, to 74. The sphere's plasmon needs ε₁ near −3.5 and a small ε₂.", "From 2.17 eV to 2.68 eV, ε₁ is negative for one polarisation and positive for another, and that is the widest of several such stretches. But to count as hyperbolic it has to be larger in size than ε₂ in both, and no such range is 0.05 eV wide. Within that stretch it comes nearest at 2.22 eV, where ε is −1.8 + 7.0i across c and 1.5 + 5.4i along c."]}, "run_times": {"this_property": ["r²SCAN single point with independent-particle optics (10 atoms, 392 k-points, 119 bands, k·p interpolation between the k-points): 80 s on 4 vCPUs (AMD EPYC)."]}}